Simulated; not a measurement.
{"formula": "Li2BeSiO4", "space_group": "C222_1", "property": "elastic stiffness", "method": {"name": "r²SCAN, from the stresses under strains of about 1% with the atoms relaxed, at 0 K", "program": "dft", "known_error": "In our tests of r²SCAN on semiconductors and insulators without moments, the bulk modulus was typically 6% from the measured one (167 crystals), and the shear modulus 4%, mostly too high (57)."}, "notes": ["The constants are the independent ones, in Voigt's notation, with x along a and y in the plane of a and b.", "The first three moduli are a polycrystal's, as Hill's means of Reuss's and Voigt's bounds, and they give the sound speeds and the Debye temperature. The hydrostatic bulk modulus is a single crystal's, in the limit of zero pressure. The minimum conductivity is Cahill's estimate of what vibrations alone would carry in the same solid fully disordered, at high temperature, and isn't the crystal's.", "An elastically stable crystal can still have unstable vibrations.", "The remaining notes are on the crystal's structure and ground state.", "A real form can lie above another if it is made at high pressure or temperature. DFT can also misrank two forms, as r²SCAN puts rutile above anatase, and hcp Co above bcc.", "The gap in r²SCAN is typically 20 to 30% too narrow, by our tests."], "values": {"bulk_modulus_GPa": 115, "shear_modulus_GPa": 69.8, "young_modulus_GPa": 174, "poisson_ratio": 0.25, "elastically_stable": true, "elastic_constants_GPa": {"C11": 196, "C12": 47.9, "C13": 82.0, "C22": 202, "C23": 87.5, "C33": 214, "C44": 94.0, "C55": 86.8, "C66": 48.6}, "density_g_per_cm3": 2.65, "hydrostatic_bulk_modulus_GPa": 114, "bulk_modulus_bounds_GPa": [114, 116], "shear_modulus_bounds_GPa": [67.4, 72.2], "universal_anisotropy_index": 0.37, "bulk_over_shear_modulus": 1.65, "young_moduli_along_x_y_z_GPa": [163, 165, 155], "linear_compressibilities_along_x_y_z_per_TPa": [3.46, 3.25, 2.02], "longitudinal_sound_speed_km_per_s": 8.86, "transverse_sound_speed_km_per_s": 5.13, "mean_sound_speed_km_per_s": 5.69, "debye_temperature_K": 815, "minimum_lattice_thermal_conductivity_W_per_m_K": 2.5}, "measured": ["Measured on Li2BeSiO4 (liberite, Pc): density 2.69 g/cm³.", "Measured on Li2BeSiO4 (liberite, Pc): density 2.69 g/cm³ (from X-ray cell).", "Measured on Li2BeSiO4 (liberite, Pc): density 2.688 g/cm³."], "structure": {"cell": {"a": 6.842, "b": 6.903, "c": 6.091}, "sites": [["Li", "4a", 0.1819, 0, 0], ["Li", "4b", 0, 0.3035, 0.25], ["Be", "4a", 0.8193, 0, 0], ["Si", "4b", 0, 0.68, 0.25], ["O", "8c", 0.0307, 0.1861, 0.5332], ["O", "8c", 0.1868, 0.466, 0.7808]], "relaxed_in": "r²SCAN", "starting_structure": "a calculated one from the Materials Project"}, "ground_state": {"method": "r²SCAN", "program": "dft", "energy_above_hull_meV_per_atom": 7, "magnetic_order": "none"}, "notes_on_the_results": {"notes": ["The remaining notes are on the crystal's structure and ground state.", "The crystal lies 7 meV per atom above another structure of this formula, one from the Materials Project in space group Pc."]}, "run_times": {"this_property": ["r²SCAN relaxation in a fixed cell for the elastic constants, 7 runs (16 atoms, 144 k-points): from 18 s (5 steps) to 55 s (6 steps) on 4 vCPUs, summing to 3.8 min."]}}